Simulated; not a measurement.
{"formula": "Tb2Mo3Si4", "space_group": "P2_1/c", "property": "surface energy and work function", "of": {"face": "(0 0 1)", "termination": "half a plane of Mo, with Tb at 0.40 Å beneath it as cut"}, "method": {"name": "r²SCAN on a slab", "program": "our DFT code", "known_error": "In our r²SCAN tests, work functions were 0.2 eV too low on average and up to 0.7 (37 faces of 16 crystals), and five elements' mean surface energies within 21% of measurement; compounds' are untested."}, "notes": ["The surface stress is rough: in our test on one face of a metal, it went from 0.8 to 1.9 N/m with the mesh and the thickness.", "The cut leaves half of one plane on each side, and a face that ends in a whole plane can have very different values.", "The slab is bare and stoichiometric. A learned potential (PET-OMat) chose its cut and starting positions, from which r²SCAN relaxed it. A reconstruction may have been missed, and no other thickness was tried.", "The remaining notes are on the crystal's structure and ground state.", "Tb is calculated as trivalent, with its 4f electrons held in the core, so their moment and levels are left out. Its PAW file is pslibrary's, regenerated with an added f projector that was set by agreement with VASP."], "values": {"surface_energy_J_per_m2": 2.17, "work_function_eV": 3.43, "tensile_surface_stress_averaged_over_directions_N_per_m": 2.2, "outer_atoms_move_out_from_slab_middle_A": {"Mo": -0.32}}, "structure": {"cell": {"a": 6.855, "b": 6.917, "c": 6.747, "beta": 108.9}, "sites": [["Tb", "4e", 0.3091, 0.1695, 0.4376], ["Mo", "2a", 0, 0, 0], ["Mo", "4e", 0.2491, 0.6625, 0.2512], ["Si", "4e", 0.0057, 0.6313, 0.8726], ["Si", "4e", 0.4093, 0.5457, 0.6304]], "relaxed_in": "r²SCAN", "starting_structure": "a calculated one from the Materials Project", "slab": {"atoms": 72, "thickness_A": 12.8, "surface_cell": {"a": 6.92, "b": 13.71, "gamma": 90.0}}}, "ground_state": {"method": "r²SCAN", "program": "our DFT code", "energy_above_hull_meV_per_atom": 0, "magnetic_order_without_4f_moments": "none"}, "notes_on_the_results": {"notes": ["The cut breaks 14.8 Mo–Si (2.57 to 2.70 Å), 12.7 Tb–Mo (3.24 to 3.29 Å), 12.7 Tb–Si (2.86 to 3.05 Å), 6.3 Tb–Tb (3.41 to 3.55 Å), 4.2 Mo–Mo (2.98 to 3.06 Å) and 4.2 Si–Si (2.52 to 2.54 Å) bonds per nm², for the two new faces together.", "Another cut of this face gives 2.19 J/m², as the mean of its two sides."]}, "run_times": {"this_property": ["The learned potential PET-OMat, first guess at the structure, which DFT may not use (18 atoms): 11 s on 4 vCPUs (Intel Xeon).", "The learned potential PET-OMat, screening and relaxations of candidate slabs, 3 runs (at most 112 atoms): from 45 s (1 face) to 3.8 min (15 faces) on 16 vCPUs, summing to 5.5 min.", "Our DFT code, r²SCAN relaxation in a fixed cell, 4 runs (cell with vacuum, 6 steps): from 47 s (36 atoms, 36 k-points) to 2.2 min (72 atoms, 18 k-points) on 16 vCPUs (AMD EPYC), summing to 6.1 min.", "Our DFT code, r²SCAN single point, 8 runs: from 31 s (18 atoms, 720 k-points) to 2.3 min (36 atoms, 64 k-points, cell with vacuum) on 16 vCPUs, summing to 8.8 min.", "Together these used 5.5 vCPU-hours.", "These runs were for 4 cuts of its faces together."]}}